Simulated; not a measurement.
{"material": "amorphous SiO₂/largely crystalline HfO₂ with an oxide layer of 50% In and 50% U", "family": "dipole layers between amorphous silica and largely crystalline hafnia", "design": {"dopant": "U", "codopant": "In", "share": 50}, "added_cations_1e14_per_cm2": {"In": 3.63, "U": 3.63}, "method": "Learned potentials made this structure. NEP89 quenched the two films, and PET-MAD relaxed them, and then, with every mass set to 25 u, melted the middle of the stack at 5000 K, held it at 3200 K for 4.5 ps, cooled it to 1400 K in 9 ps and then to 100 K, and relaxed it. r²SCAN at 500 eV (PAW, Γ point, dipole correction) then relaxed it for up to 12 steps, towards 0.12 eV/Å. Atoms tagged 0 stayed where the potentials put them, and those tagged 2 moved as one body. The undoped stacks' and crystalline oxides' values were calculated beforehand in the DFT code, with the same PAW files. A threshold shift is the vacuum step of a blank, which is the same stack with a layer of HfO₂, less this stack's.", "check_against_measurements": "This method missed its check: for six elements, differences between mean shifts were 0.32 V off, where 0.25 was allowed and predicting no change gives 0.44. That supports a large change's direction, and not its size. The other quantities are unchecked. No measured shift was compared for In. No measured shift was compared for U.", "limits": "There is no silicon channel, gate metal or fixed charge, and the layer was put at the interface by hand. The potentials have no explicit long-range electrostatics. PET-MAD's energies favour large dipoles more than r²SCAN's do, so it probably exaggerates differences between layers. The slab's free faces can set its gap. The melt's height is fixed by an assumed volume for each oxide, which the added thickness mostly repeats.", "note": "This is one small glass. Its step scatters from glass to glass by 0.6 to 1.2 V, depending on the layer, so only the mean of many is a prediction. A state's shares are as the DFT code divides it among the atoms, and another division would give other shares.", "zero_of_the_shifts": "The blank only adds HfO₂ to HfO₂, which should shift nothing, yet its vacuum step lies 0.26 ± 0.05 V from that of the stack with no layer, for an unknown cause. So the zero of these shifts is unsure by about that much, and those from the blank were mostly more negative than the measured ones. This layer's mean shift is negative from the blank and positive from the stack with no layer, so the calculation doesn't show which way it moves a threshold.", "threshold_shift_of_all_cells_V": {"mean": -0.14, "standard_error": 0.062, "cells": 125, "mean_from_the_stack_with_no_layer": 0.115}, "r2SCAN": {"vacuum_step_hafnia_less_silica_eV": -3.025, "slab_gap_eV": 0.848, "highest_filled_state_shares": {"O": 0.95, "Si": 0.02, "Hf": 0.0, "In": 0.02, "U": 0.0}, "lowest_empty_state_shares": {"O": 0.12, "Si": 0.0, "Hf": 0.01, "In": 0.0, "U": 0.87}, "threshold_shift_V": 2.257, "largest_force_left_eV_per_angstrom": 0.736, "dopants": {"In": {"effective_coordination_number": 4.2, "oxygen_bond_angstrom": 2.076, "share_of_its_oxygens_on_Si": 0.62, "share_of_its_oxygens_on_Hf": 0.25}, "U": {"effective_coordination_number": 4.28, "oxygen_bond_angstrom": 2.017, "share_of_its_oxygens_on_Si": 0.2, "share_of_its_oxygens_on_Hf": 0.6}}, "Si_O_Si_bridges": 39, "oxygens_on_one_Si": 18, "O_O_bonds": 0}, "structure_from_the_learned_potentials": {"cell_angstrom": [10.5, 10.5, 30.0], "elements": "O Si Si O O Si Si O O Si O O O O O O Si Si O O O O O Si O O O O O Si O O Si Si Si O O O O O Si O Si O O Si O Si O O O O O O Si Si Si O Si O Si O O O O O Si Si Si O O O O O Hf O O O O O Hf O Hf O Hf O O O O Hf O O O O O Hf O Hf Hf O Hf O O Hf Hf O O O O Hf O O Hf O O Hf Hf O Hf Hf O Hf Hf O O O Hf O O O O Hf O Hf O O Hf Hf O O O O O O In O O O O In O U O O O U O In O O U O O O In O O U O O", "tags": "10001001011011011111001100001111101001110010110010011001110010110010011122221221212122121122222112222121121211221221121211111121211221122211111111111111111111111111111111", "positions_angstrom": [[3.191, 1.846, 10.357], [0.858, 0.258, 6.588], [0.683, 7.931, 6.24], [0.767, 7.976, 7.87], [4.886, 0.136, 11.279], [5.648, 7.048, 6.495], [1.409, 3.101, 6.653], [1.486, 4.918, 12.836], [6.904, 7.275, 5.442], [9.604, 1.444, 20.128], [7.284, 4.965, 11.667], [8.52, 2.298, 8.115], [3.31, 1.996, 15.726], [3.56, 1.608, 13.028], [2.857, 6.079, 7.96], [5.936, 8.766, 17.346], [8.043, 3.337, 14.575], [4.251, 1.68, 11.583], [9.867, 5.26, 11.235], [1.762, 6.019, 10.418], [10.346, 3.455, 6.395], [1.143, 9.414, 5.706], [1.586, 8.189, 15.305], [0.95, 4.939, 11.342], [4.306, 6.373, 5.839], [8.108, 4.556, 6.894], [7.948, 8.412, 7.527], [8.141, 2.042, 5.642], [7.525, 10.342, 11.624], [7.513, 2.501, 9.356], [5.441, 2.805, 11.52], [1.166, 3.47, 10.677], [3.052, 8.47, 14.496], [8.178, 8.204, 5.906], [6.388, 0.034, 10.558], [1.36, 10.481, 8.111], [1.685, 6.778, 5.712], [3.218, 10.092, 14.705], [6.303, 9.276, 9.525], [7.232, 2.8, 13.292], [8.206, 0.493, 6.196], [6.148, 6.028, 7.643], [6.968, 3.345, 11.828], [6.993, 0.261, 7.291], [10.115, 9.517, 13.316], [0.081, 1.751, 15.329], [1.627, 2.932, 8.24], [8.802, 3.104, 6.719], [9.944, 9.414, 9.635], [5.395, 8.51, 7.224], [6.852, 3.969, 9.145], [8.103, 2.659, 10.854], [4.263, 6.844, 10.111], [9.749, 0.4, 6.71], [2.838, 5.842, 6.366], [2.377, 3.084, 9.684], [8.43, 5.884, 10.892], [0.093, 5.51, 17.307], [6.639, 9.308, 7.959], [1.596, 1.596, 6.02], [2.84, 1.163, 14.436], [2.412, 4.269, 6.08], [4.079, 7.42, 15.172], [6.455, 1.301, 9.534], [9.667, 7.594, 5.717], [8.064, 9.692, 5.201], [3.141, 5.852, 9.538], [0.899, 9.18, 8.961], [7.376, 5.182, 8.211], [8.256, 6.037, 9.286], [1.98, 9.003, 10.1], [3.499, 4.262, 9.623], [4.588, 6.664, 22.988], [4.258, 8.414, 24.798], [3.109, 10.164, 24.373], [7.066, 4.914, 24.752], [8.399, 7.309, 11.697], [9.511, 8.417, 24.796], [7.109, 10.167, 22.793], [3.657, 10.337, 18.987], [0.445, 1.414, 23.266], [6.926, 3.98, 15.532], [5.702, 4.913, 23.274], [6.065, 3.145, 19.237], [3.112, 3.164, 24.37], [1.814, 4.919, 24.749], [8.436, 1.494, 21.271], [7.115, 6.658, 22.791], [0.563, 1.452, 20.894], [7.403, 10.15, 20.777], [4.585, 3.164, 22.979], [4.584, 10.167, 22.988], [9.836, 6.668, 22.983], [1.813, 1.414, 24.739], [9.51, 4.919, 24.799], [2.179, 10.017, 20.583], [5.584, 6.647, 19.284], [8.365, 6.664, 24.376], [5.7, 1.416, 23.277], [9.508, 1.41, 24.794], [8.363, 3.165, 24.381], [3.19, 1.346, 20.952], [1.86, 3.168, 22.786], [2.159, 3.118, 20.614], [4.64, 4.778, 19.27], [7.115, 3.165, 22.794], [2.824, 5.98, 18.82], [9.836, 3.168, 22.99], [8.455, 5.098, 20.283], [7.772, 7.718, 16.925], [9.829, 10.164, 22.978], [7.069, 8.414, 24.744], [10.276, 9.179, 15.195], [1.86, 10.161, 22.785], [1.864, 6.664, 22.786], [7.401, 3.335, 20.7], [7.228, 6.801, 20.615], [4.254, 1.419, 24.798], [4.817, 1.44, 19.626], [3.112, 6.663, 24.374], [0.447, 6.737, 19.394], [10.192, 4.734, 19.173], [2.047, 6.542, 20.67], [8.29, 8.636, 15.199], [3.316, 4.799, 20.902], [0.819, 8.418, 21.181], [0.45, 4.918, 23.271], [4.38, 4.497, 17.264], [1.816, 8.416, 24.743], [4.379, 4.53, 14.111], [3.311, 8.243, 20.437], [8.363, 10.164, 24.375], [7.066, 1.418, 24.753], [9.98, 8.595, 19.425], [6.005, 8.508, 21.059], [4.256, 4.91, 24.793], [0.449, 8.418, 23.268], [5.698, 8.415, 23.274], [1.174, 3.441, 18.848], [6.167, 10.412, 19.226], [6.056, 4.931, 21.125], [0.708, 4.801, 21.044], [8.571, 8.47, 21.004], [8.162, 7.459, 18.865], [9.297, 9.343, 11.502], [10.493, 0.382, 16.166], [1.031, 9.808, 19.071], [9.089, 0.049, 19.438], [9.11, 4.487, 14.051], [3.576, 8.462, 11.104], [5.967, 1.459, 21.234], [4.755, 8.592, 18.842], [6.536, 6.591, 13.892], [10.035, 8.242, 17.248], [2.904, 8.204, 12.935], [5.164, 5.432, 15.43], [3.545, 2.934, 19.041], [0.656, 4.774, 14.626], [6.105, 6.402, 16.728], [0.638, 3.134, 16.013], [1.554, 6.894, 17.213], [1.215, 1.427, 14.17], [9.027, 2.099, 14.979], [2.951, 8.177, 17.582], [2.547, 3.367, 17.024], [2.227, 5.362, 15.963], [9.172, 2.839, 19.382], [8.394, 6.677, 13.944], [8.432, 6.19, 15.922], [10.251, 6.846, 14.149]]}, "structure_after_r2SCAN": {"cell_angstrom": [10.5, 10.5, 30.0], "elements": "O Si Si O O Si Si O O Si O O O O O O Si Si O O O O O Si O O O O O Si O O Si Si Si O O O O O Si O Si O O Si O Si O O O O O O Si Si Si O Si O Si O O O O O Si Si Si O O O O O Hf O O O O O Hf O Hf O Hf O O O O Hf O O O O O Hf O Hf Hf O Hf O O Hf Hf O O O O Hf O O Hf O O Hf Hf O Hf Hf O Hf Hf O O O Hf O O O O Hf O Hf O O Hf Hf O O O O O O In O O O O In O U O O O U O In O O U O O O In O O U O O", "tags": "10001001011011011111001100001111101001110010110010011001110010110010011122221221212122121122222112222121121211221221121211111121211221122211111111111111111111111111111111", "positions_angstrom": [[3.312, 1.842, 10.25], [0.858, 0.258, 6.588], [0.683, 7.931, 6.24], [0.767, 7.976, 7.87], [4.94, 0.191, 11.306], [5.648, 7.048, 6.495], [1.409, 3.101, 6.653], [1.45, 4.966, 12.838], [6.904, 7.275, 5.442], [10.231, 1.999, 20.152], [7.272, 5.009, 11.648], [8.52, 2.298, 8.115], [3.529, 2.499, 15.579], [3.514, 1.85, 12.922], [2.857, 6.079, 7.96], [6.166, 9.147, 17.457], [8.183, 3.694, 14.51], [4.31, 1.746, 11.524], [9.882, 5.105, 11.114], [1.761, 5.978, 10.4], [10.346, 3.455, 6.395], [1.143, 9.414, 5.706], [1.858, 8.722, 15.127], [0.967, 4.886, 11.319], [4.306, 6.373, 5.839], [8.108, 4.556, 6.894], [7.948, 8.412, 7.527], [8.141, 2.042, 5.642], [7.57, 10.32, 11.609], [7.534, 2.52, 9.358], [5.534, 2.822, 11.562], [1.293, 3.403, 10.74], [3.358, 8.927, 14.429], [8.178, 8.204, 5.906], [6.427, 0.058, 10.559], [1.36, 10.481, 8.111], [1.685, 6.778, 5.712], [3.618, 10.506, 14.755], [6.264, 9.297, 9.532], [7.442, 2.939, 13.301], [8.206, 0.493, 6.196], [6.148, 6.028, 7.643], [7.046, 3.397, 11.825], [6.993, 0.261, 7.291], [9.71, 9.354, 13.556], [0.226, 2.1, 15.486], [1.627, 2.932, 8.24], [8.802, 3.104, 6.719], [9.954, 9.445, 9.66], [5.395, 8.51, 7.224], [6.852, 3.969, 9.145], [8.149, 2.675, 10.846], [4.268, 6.846, 10.116], [9.749, 0.4, 6.71], [2.838, 5.842, 6.366], [2.435, 3.08, 9.649], [8.482, 5.861, 10.921], [0.701, 6.053, 17.33], [6.639, 9.308, 7.959], [1.596, 1.596, 6.02], [3.026, 1.492, 14.429], [2.412, 4.269, 6.08], [4.139, 7.806, 15.337], [6.484, 1.317, 9.543], [9.667, 7.594, 5.717], [8.064, 9.692, 5.201], [3.15, 5.855, 9.531], [0.899, 9.18, 8.961], [7.376, 5.182, 8.211], [8.228, 6.057, 9.318], [1.956, 8.976, 10.141], [3.539, 4.271, 9.603], [5.22, 7.232, 23.021], [4.889, 8.982, 24.832], [3.741, 10.732, 24.406], [7.698, 5.482, 24.786], [8.629, 7.25, 11.808], [10.142, 8.985, 24.829], [7.741, 10.736, 22.826], [4.224, 10.845, 19.132], [1.077, 1.982, 23.3], [6.994, 4.327, 15.406], [6.334, 5.482, 23.308], [6.723, 3.696, 19.215], [3.744, 3.732, 24.404], [2.446, 5.488, 24.782], [9.07, 2.046, 21.303], [7.747, 7.226, 22.824], [1.19, 2.031, 20.949], [8.03, 10.693, 20.781], [5.217, 3.732, 23.013], [5.215, 10.735, 23.022], [10.468, 7.236, 23.016], [2.445, 1.982, 24.772], [10.142, 5.488, 24.832], [2.766, 10.679, 20.663], [6.59, 7.123, 19.141], [8.997, 7.233, 24.409], [6.332, 1.984, 23.311], [10.14, 1.978, 24.828], [8.995, 3.733, 24.414], [3.842, 1.933, 21.059], [2.492, 3.736, 22.82], [2.806, 3.692, 20.661], [5.271, 5.324, 19.156], [7.747, 3.733, 22.828], [4.014, 7.067, 18.992], [10.468, 3.736, 23.024], [9.143, 5.614, 20.404], [7.817, 7.723, 17.259], [10.461, 10.732, 23.011], [7.7, 8.982, 24.778], [10.494, 9.561, 15.434], [2.492, 10.73, 22.819], [2.496, 7.232, 22.82], [8.019, 3.877, 20.722], [7.97, 7.314, 20.664], [4.886, 1.987, 24.832], [5.442, 1.955, 19.668], [3.744, 7.231, 24.407], [1.34, 7.268, 19.353], [10.83, 5.372, 19.183], [2.775, 7.116, 20.729], [8.618, 8.894, 15.882], [3.97, 5.37, 20.81], [1.429, 8.98, 21.186], [1.082, 5.486, 23.305], [4.542, 4.933, 17.276], [2.448, 8.984, 24.776], [4.661, 5.008, 13.816], [3.96, 8.912, 20.745], [8.995, 10.732, 24.408], [7.698, 1.987, 24.787], [10.724, 9.136, 19.412], [6.623, 8.97, 21.08], [4.888, 5.478, 24.827], [1.081, 8.986, 23.301], [6.33, 8.984, 23.308], [1.834, 4.078, 18.883], [6.729, 10.843, 19.278], [6.702, 5.484, 21.166], [1.388, 5.404, 21.091], [9.197, 9.012, 20.956], [9.059, 7.8, 18.85], [9.331, 9.297, 11.522], [10.48, 0.792, 16.387], [1.62, 10.521, 19.151], [9.703, 0.589, 19.487], [9.195, 4.904, 14.02], [3.725, 8.602, 10.933], [6.614, 2.028, 21.246], [5.211, 8.991, 19.062], [6.871, 7.093, 14.054], [11.086, 8.735, 17.328], [3.46, 8.604, 12.894], [5.296, 5.761, 15.288], [4.196, 3.454, 19.146], [0.822, 5.088, 14.71], [6.124, 6.66, 16.718], [0.879, 3.468, 16.107], [2.283, 7.436, 17.007], [1.337, 1.499, 14.39], [9.238, 2.568, 15.051], [3.304, 8.905, 17.574], [2.835, 3.773, 17.0], [2.607, 5.716, 15.792], [9.839, 3.406, 19.419], [8.732, 7.127, 14.172], [8.631, 6.367, 16.148], [10.58, 7.098, 14.53]]}, "run_times": ["melt and quench of 2 cells with the learned potential PET-MAD, 64 runs (170 atoms): 2,720 to 5,560 s each on 4 vCPUs (AMD EPYC, Intel Xeon).", "r²SCAN relaxation, 128 runs (170 atoms): 458 to 3,159 s each on 16 vCPUs (AMD EPYC, Intel Xeon).", "HSE06 single point, 4 runs (170 atoms): 828 to 1,350 s each on 16 vCPUs (AMD EPYC, Intel Xeon)."]}